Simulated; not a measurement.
{"formula": "Sc4GaO", "space_group": "Cmcm", "property": "Bader charges", "method": {"name": "r²SCAN, with Bader's analysis of the density", "program": "our DFT code", "known_error": "In our tests on over 100 crystals, our DFT code's and VASP's mean charges of an element differed by 0.01 e in the median, and by about 0.3 e at most, in perchlorates, where our DFT code's match a calculation with all the electrons."}, "notes": ["Sites are numbered by element in the order of the structure's list, and are given only where an element's atoms differ by 0.05 e or more.", "A Bader charge is not an oxidation state: in a salt it's usually smaller, and in an alloy it also counts how the atoms share the space.", "Our own script averages the atoms' charges, and gives any maximum of the density on a bond between two like atoms of a non-metal or metalloid to those atoms.", "Electrons between the atoms, as in an electride, count as an atom's unless the density has a maximum there."], "values": {"mean_charges_e": {"Sc": 0.98, "Ga": -2.33, "O": -1.59}, "charges_of_unlike_sites_e": {"Sc1": 1.36, "Sc2": 1.23, "Sc3": 0.66}, "mean_basin_volumes_Å3": {"Sc": 15.0, "Ga": 34.1, "O": 11.8}}, "structure": {"cell": {"a": 4.518, "b": 15.522, "c": 6.04}, "sites": [["Sc", "4a", 0, 0, 0], ["Sc", "4c", 0, 0.3969, 0.25], ["Sc", "8f", 0, 0.1952, 0.007], ["Ga", "4c", 0, 0.6047, 0.25], ["O", "4c", 0, 0.9038, 0.25]], "relaxed_in": "r²SCAN", "starting_structure": "a calculated one from the Alexandria database"}, "ground_state": {"method": "r²SCAN", "program": "our DFT code", "energy_above_hull_meV_per_atom": 99, "magnetic_order": "none"}, "run_times": {"this_property": ["Our DFT code, r²SCAN single point with Bader charges (12 atoms, 480 k-points): 21 s on 16 vCPUs (AMD EPYC)."]}}